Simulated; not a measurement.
{"formula": "Mn3RuS6", "space_group": "R-3", "property": "orbital make-up of the electronic states", "method": {"name": "r²SCAN, with Löwdin's projections of the states", "program": "our DFT code", "known_error": "In our tests on 61 crystals, our DFT code and VASP agreed within 0.05 eV on a centre and 1 point on a share nine times in ten, but another choice of orbitals often changes a share by 10 to 60% of itself, and typically moves a centre by 0.1 eV, or by 0.3 for an early metal's d and 0.7 for a metal's p."}, "notes": ["Our DFT code projects the states on free atoms' orbitals, made orthogonal by Löwdin's method, and our own script averages over energy, so counts and shares are approximate.", "A shell's centre is the mean energy of the middle 80% of its filled states, over all its element's atoms, and its marks are the means around their 10% and 90% points. Its count includes its share of the bonds, so a formally empty shell has one too.", "Energies are from the Fermi level, and states are counted down to −12 eV, or −17 for S 3p. A shell may have gaps between its marks, so its centre is a mean and needn't be a level. Weight in a distant band can pull a mark far out, and the centre too.", "Densities of states are of both spins, and are converged to about 5%, except beside narrow peaks and in dips. Those at the Fermi level are averaged over about 0.1 eV, so beside a steep edge they take in its tail.", "The rest of the states lies in shells that aren't named, such as most elements' outer s, or in no orbital, as between the atoms. Most metals' empty p shells aren't projected on, so their neighbours' counts and shares take in part of that weight.", "The remaining notes are on the crystal's structure and ground state.", "Without a U, r²SCAN can turn an insulating sulfide or selenide with moments into a metal, as r²SCAN did GaV₄S₈ in our tests, though most such metals had no gap in HSE06 either.", "r²SCAN can give a metal moments that are too large, or that the real one lacks, and can choose the wrong order."], "caution": "The crystal's structure or ground state is in some doubt; see the notes after the results.", "values": {"filled_shells": {"Mn 3d": {"electrons_per_atom": 5.3, "centre_eV": -3.65, "lower_mark_eV": -5.4, "upper_mark_eV": -1.6}, "Ru 4d": {"electrons_per_atom": 6.9, "centre_eV": -2.78, "lower_mark_eV": -5.8, "upper_mark_eV": -0.6}, "S 3p": {"electrons_per_atom": 4.6, "centre_eV": -3.94, "lower_mark_eV": -6.1, "upper_mark_eV": -1.3}}, "states_at_the_fermi_level_per_eV_per_atom": 0.36, "mean_states_per_eV_per_atom_in_ranges_from_the_fermi_level": {"−1.5 to 0 eV": 0.51, "−0.3 to 0 eV": 0.35, "0 to 0.3 eV": 0.4, "0 to 1.5 eV": 0.54}, "shares_at_the_fermi_level_percent": {"S 3p": 54, "Mn 3d": 24, "Ru 4d": 17, "the rest": 5}, "states_at_the_fermi_level_per_eV_per_atom_of_its_element": {"Mn 3d": 0.29, "Ru 4d": 0.6, "S 3p": 0.32}}, "structure": {"cell": {"a": 6.043, "c": 16.329}, "sites": [["Mn", "3a", 0, 0, 0], ["Mn", "6c", 0, 0, 0.3248], ["Ru", "3b", 0, 0, 0.5], ["S", "18f", 0.0084, 0.3457, 0.2507]], "relaxed_in": "r²SCAN", "starting_structure": "a calculated one from the Alexandria database"}, "ground_state": {"method": "r²SCAN", "program": "our DFT code", "energy_above_hull_meV_per_atom": 126, "magnetic_order": "ferromagnetic"}, "notes_on_the_results": {"notes": ["Within 1.5 eV of the Fermi level the density of states, per eV and atom and averaged over about 0.1 eV, is highest (0.72) at +0.80 eV. It stays above half of that from +0.03 to +1.08 eV. Within 1.5 eV of the Fermi level it is lowest (0.29) at −0.85 eV.", "The remaining notes are on the crystal's structure and ground state.", "The Mn ions lie on a symmetry axis and, by a rough count from the net moment, may have their d level partly filled, and no run started from a Jahn–Teller distortion that alternates from ion to ion. So r²SCAN could have missed a gap that needs such a distortion, or an order of the orbitals or charges."]}, "run_times": {"this_property": ["Our DFT code, r²SCAN single point with density of states (10 atoms, 7×7×7 k-mesh, 13×13×13 k-mesh for the density of states, spin-polarised): 48 s on 16 vCPUs (AMD EPYC)."]}}